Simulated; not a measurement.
{"formula": "RbAuI2Br", "space_group": "C2/m", "property": "orbital make-up of the electronic states", "method": {"name": "r²SCAN+rVV10, with Löwdin's projections of the states", "program": "our DFT code", "known_error": "In our tests on 61 crystals, our DFT code and VASP agreed within 0.05 eV on a centre and 1 point on a share nine times in ten, but another choice of orbitals often changes a share by 10 to 60% of itself, and typically moves a centre by 0.1 eV, or by 0.3 for an early metal's d and 0.7 for a metal's p."}, "notes": ["Our DFT code projects the states on free atoms' orbitals, made orthogonal by Löwdin's method, and our own script averages over energy, so counts and shares are approximate.", "A shell's centre is the mean energy of the middle 80% of its filled states, over all its element's atoms, and its marks are the means around their 10% and 90% points. Its count includes its share of the bonds, so a formally empty shell has one too.", "Energies are from the valence-band top, and states are counted down to −12 eV, or −17 for Rb 4p, I 5p and Br 4p. A shell may have gaps between its marks, so its centre is a mean and needn't be a level. Weight in a distant band can pull a mark far out, and the centre too.", "The shares of the highest filled and the lowest empty state are means over any states that are degenerate with them. Those within 0.3 eV can differ, since a flatter band nearby can outweigh that state.", "The rest of the states lies in shells that aren't named, such as most elements' outer s, or in no orbital, as between the atoms. Most metals' empty p shells aren't projected on, so their neighbours' counts and shares take in part of that weight.", "These states are calculated without spin–orbit coupling, which would split Au 5d, Br 4p, I 5p and Rb 4p."], "caution": "The crystal's structure or ground state is in some doubt; see the notes after the results.", "structure": {"cell": {"a": 13.279, "b": 7.899, "c": 8.397, "beta": 123.02}, "sites": [["Rb", "4i", 0.2438, 0, 0.7671], ["Au", "2a", 0, 0, 0], ["Au", "2d", 0, 0.5, 0.5], ["I", "8j", 0.0303, 0.2618, 0.3023], ["Br", "4i", 0.2188, 0, 0.158]], "relaxed_in": "r²SCAN+rVV10", "starting_structure": "a calculated one, made by putting other elements into a structure from the Materials Project or the Crystallography Open Database and relaxing it with the learned potential PET-OMat"}, "values": {"filled_shells": {"Rb 4p": {"electrons_per_atom": 6.0, "centre_eV": -10.46, "lower_mark_eV": -10.5, "upper_mark_eV": -10.4}, "Au 5d": {"electrons_per_atom": 9.5, "centre_eV": -3.58, "lower_mark_eV": -5.2, "upper_mark_eV": -1.5}, "I 5p": {"electrons_per_atom": 5.3, "centre_eV": -1.92, "lower_mark_eV": -4.6, "upper_mark_eV": -0.7}, "Br 4p": {"electrons_per_atom": 5.5, "centre_eV": -2.29, "lower_mark_eV": -4.7, "upper_mark_eV": -1.0}}, "shares_within_0.3_eV_of_the_valence_band_top_percent": {"I 5p": 44, "Au 5d": 24, "Br 4p": 17, "the rest": 15}, "shares_within_0.3_eV_of_the_conduction_band_bottom_percent": {"I 5p": 63, "Au 5d": 24, "Br 4p": 7, "the rest": 6}, "shares_of_the_highest_filled_state_percent": {"I 5p": 38, "Au 5d": 27, "Br 4p": 19, "the rest": 16}, "shares_of_the_lowest_empty_state_percent": {"I 5p": 67, "Au 5d": 23, "Br 4p": 5, "the rest": 6}}, "ground_state": {"method": "r²SCAN+rVV10", "program": "our DFT code", "energy_above_hull_meV_per_atom": 0, "magnetic_order": "none"}, "notes_on_the_results": {"notes": ["The highest energy at which Rb 4p holds most of the states is −10.37 eV, and the next band begins 4.40 eV above that.", "The remaining notes are on the crystal's structure and ground state.", "In r²SCAN+rVV10, a gap as narrow as this crystal's is often half the real one, or less."]}, "run_times": {"this_property": ["Our DFT code, r²SCAN+rVV10 single point with density of states (10 atoms, 5×5×5 k-mesh, 10×10×10 k-mesh for the density of states): 79 s on 16 vCPUs (Intel Xeon)."]}}